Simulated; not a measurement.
{"formula": "CuC20N8H16S2Br2", "space_group": "P-1", "property": "a calculation that gave no result", "of": {"calculation": "magnetocrystalline anisotropy", "settings": {"functional": "r2SCAN", "self-consistent": false}}, "method": {"name": "magnetocrystalline anisotropy, for the crystal as relaxed in r²SCAN+rVV10", "program": "dft"}, "notes": ["The remaining notes are on the crystal's structure and ground state.", "r²SCAN binds monovalent Cu in halides too weakly against divalent Cu and the metal, by 0.3 to 0.5 eV for each Cu atom in our tests against measurement. So it makes the real CuCl, CuBr and CuI unstable, and halides with less Cu too stable.", "Without a U, the gap in r²SCAN+rVV10 of a compound with moments on an open d shell can be several times too narrow.", "r²SCAN+rVV10 can choose the wrong magnetic order, or give one to a crystal that really has none."], "caution": "The crystal's structure or ground state is in some doubt; see the notes after the results.", "structure": {"cell": {"a": 6.627, "b": 8.34, "c": 11.255, "alpha": 98.4, "beta": 105.22, "gamma": 108.41}, "sites": [["Cu", "1a", 0, 0, 0], ["C", "2i", 0.0242, 0.8028, 0.2008], ["C", "2i", 0.0183, 0.4481, 0.7123], ["C", "2i", 0.0706, 0.6253, 0.692], ["C", "2i", 0.1953, 0.0112, 0.3771], ["C", "2i", 0.2972, 0.1062, 0.51], ["C", "2i", 0.3208, 0.0201, 0.6078], ["C", "2i", 0.373, 0.2887, 0.5405], ["C", "2i", 0.4166, 0.1154, 0.7339], ["C", "2i", 0.4687, 0.383, 0.6666], ["C", "2i", 0.4901, 0.2968, 0.7636], ["N", "2i", 0.066, 0.9537, 0.1695], ["N", "2i", 0.0815, 0.6922, 0.38], ["N", "2i", 0.1041, 0.8331, 0.3295], ["N", "2i", 0.1728, 0.0831, 0.2799], ["H", "2i", 0.0239, 0.3078, 0.2682], ["H", "2i", 0.0263, 0.617, 0.5904], ["H", "2i", 0.2501, 0.7029, 0.7391], ["H", "2i", 0.2651, 0.8794, 0.5844], ["H", "2i", 0.3547, 0.3544, 0.4645], ["H", "2i", 0.4339, 0.0485, 0.8096], ["H", "2i", 0.4387, 0.6289, 0.138], ["H", "2i", 0.4738, 0.4755, 0.309], ["S", "2i", 0.0975, 0.4171, 0.867], ["Br", "2i", 0.366, 0.2284, 0.0636]], "relaxed_in": "r²SCAN+rVV10", "starting_structure": "a measured one from the Crystallography Open Database"}, "ground_state": {"method": "r²SCAN+rVV10", "program": "dft", "energy_above_hull_meV_per_atom": 296, "magnetic_order": "ferromagnetic", "kind_of_order_is_decided_in_this_method": false}, "notes_on_the_results": {"notes": ["The anisotropy is not settled, since second variation couldn't be solved, and self-consistent runs alone aren't made for an order of so low a symmetry. The finest k-mesh has 18 points, with a smearing of 0.05 eV.", "The remaining notes are on the crystal's structure and ground state.", "Its volume ends 5% smaller than in the measured structure from which it began. The calculation leaves out thermal and zero-point expansion.", "The magnetic order is undecided, since the lowest states are too close to rank with confidence.", "The gap depends on the order: in r²SCAN+rVV10 and on the same k-points, another state, with opposed spins and no net moment, has a gap that is 0.06 eV wider."]}, "run_times": {"this_calculation": ["r²SCAN single point with force-theorem magnetic anisotropy, stopped by an error (49 atoms, 18 k-points, spin-polarised): 45 s on 16 vCPUs (AMD EPYC).", "r²SCAN single point (49 atoms, 18 k-points, spin-polarised): 20 s on 16 vCPUs (AMD EPYC).", "pymatgen, Ewald sums of magnetic dipoles: 1 s on 4 vCPUs (AMD EPYC).", "Together these used 17 vCPU-minutes."]}}